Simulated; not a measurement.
{"material": "amorphous Sn₃₄Ga₂₈Zn₂₆Si₁₂ oxide", "nominal_atomic_percent": {"Ga": 10.77, "O": 61.54, "Si": 4.62, "Sn": 13.08, "Zn": 10.0}, "how_its_cells_were_made": "The learned potential PET-MAD-S 1.6 cooled 6 melts of about 100 atoms (starting temperature 3200 to 3600 K) at 71 to 79 K/ps, with its pressure corrected to DFT's, to 45% of their starting temperature, and then to 300 K in a few ps. VASP, in r²SCAN+rVV10 without spin, then relaxed each glass's atoms and volume at 0 K. Springs kept the hot anions from pairing. So fast a quench leaves more disorder than a real glass has, and the composition may really crystallise or unmix.", "cells": 6, "density": {"method": "The volume that VASP's r²SCAN+rVV10 gave after the learned potential's quench.", "known_error": "It was 4% from the measured density (root mean square) in 45 oxide glasses and dense films.", "g_per_cm3": 5.44}, "thermal_conductivity": {"method": "Calculated by the harmonic theory of Allen and Feldman, in r²SCAN+rVV10 without spin, by our plane-wave PAW DFT code. That relaxed each cell's atoms again at its volume, to 0.003 eV/Å, and found its force constants by perturbation theory, at 500 eV and Γ. They were interpolated to 4×4×4 wavevectors, with the long-ranged forces of the Born charges. A mode's diffusivity sums its couplings to the others by the heat flux, and we gave that sum's delta function a Gaussian's standard deviation of 1 to 1.1 meV, which is four spacings of the lower half of the modes. The modes have Bose–Einstein statistics, and the structure is frozen at every temperature. Anharmonicity, the long free paths of sound waves, any electrons' heat and a film's interfaces are left out.", "known_error": "It usually reads low, and it failed its check on films. For about 55 bulk oxide glasses at room temperature, it gave a median 0.8 of the measured value, and 0.65 to 1.1 for eight in ten. About a quarter of those were measured as diffusivities, which we multiplied by our own heat capacities. For 19 oxide and nitride films the median was 0.8 too, but that range was 0.5 to 1.6, and it predicted the changes between one laboratory's films no better than assuming none. In–Zn and In–Ga–Zn oxides read 0.45 to 0.75, and no oxide of Hf or Zr could be checked. Other temperatures are nearly unchecked, and the cold values can be much lower still, as Si₃N₄'s was at 100 K.", "numerical_tests": "In tests on three to fourteen oxide cells each, other k-points, a higher cutoff or HSE06 moved the value at 300 K by under 2%. Twice the atoms moved Al₂O₃'s by 2%, and SiO₂'s by −1 ± 8%. VASP's force constants, with our own sum, agreed within 3% in two cells.", "cautions": ["Some of these results are doubtful; see the notes after them."], "at_300_k_w_per_m_k": 0.756, "its_standard_error_over_the_cells": 0.02, "by_cell_at_300_k_w_per_m_k": {"1": 0.761, "2": 0.832, "3": 0.716, "4": 0.718, "5": 0.734, "6": 0.773}, "thermal_diffusivity_at_300_k_mm2_per_s": 0.307, "by_temperature_w_per_m_k": {"100 K": 0.433, "150 K": 0.566, "200 K": 0.654, "250 K": 0.714, "300 K": 0.756, "400 K": 0.807, "500 K": 0.836, "600 K": 0.853}, "notes_on_the_results": {"cautions": ["In cells 1 and 4, some interpolated modes away from Γ are imaginary, and are left out.", "In cell 1, halving or doubling the Gaussian changes the value at 100 K by 10%."]}}, "minimum_thermal_conductivity": {"method": "Cahill and Pohl's formula, for comparison, with the speeds of sound from Voigt's averages of VASP's r²SCAN+rVV10 elastic constants. For those a learned potential proposed how the ions follow a strain.", "known_error": "For about 75 oxides and nitrides, the value at 300 K was a median 1.0 times the measured one, and 0.7 to 1.6 for eight in ten. Such cells' Young's moduli average about a fifth under the measured ones, so the speeds are probably a tenth low.", "longitudinal_and_transverse_speeds_km_per_s": [5.24, 2.66], "at_300_k_w_per_m_k": 0.97, "at_high_temperature_w_per_m_k": 1.1}, "thermodynamics": {"method": "Our harmonic sums over the same r²SCAN+rVV10 modes of our DFT code, at constant volume.", "known_error": "They weren't checked against measurements. They leave out anharmonicity, expansion, the glass transition and the configurational entropy.", "heat_capacity_j_per_g_k": {"100 K": 0.193, "150 K": 0.284, "200 K": 0.356, "250 K": 0.411, "300 K": 0.452, "400 K": 0.507, "500 K": 0.539, "600 K": 0.559}, "vibrational_entropy_at_300_k_j_per_k_and_mole_of_atoms": 19.7, "zero_point_energy_mev_per_atom": 72.0}, "vibrations": {"method": "Our sums over the same harmonic r²SCAN+rVV10 modes and Allen–Feldman diffusivities of our DFT code, with the cells pooled. A participation ratio is 1 where all atoms share a mode's energy equally.", "known_error": "They weren't checked against measurements. In four cells of various glasses, VASP's wavenumbers agreed within about 5 cm⁻¹ (root mean square). So small a cell describes the lowest band poorly, and overstates a localised mode's participation ratio.", "columns": ["per cent of the modes", "their mean diffusivity in mm²/s", "per cent of the conductivity at 300 K", "their mean participation ratio at Γ", "per cent of the infrared intensity at Γ, by the Born charges of every cell"], "by_wavenumber_per_cm": {"0 to 100": [9.1, 0.588, 23.5, 0.27, 1.3], "100 to 200": [19.6, 0.4, 33.3, 0.35, 5.4], "200 to 300": [16.8, 0.297, 19.7, 0.41, 11.9], "300 to 400": [11.9, 0.19, 8.0, 0.31, 11.5], "400 to 500": [10.0, 0.173, 5.2, 0.23, 15.7], "500 to 600": [11.3, 0.205, 5.9, 0.24, 19.8], "600 to 700": [9.0, 0.169, 3.2, 0.17, 10.5], "700 to 800": [5.5, 0.089, 0.8, 0.08, 7.2], "800 to 900": [2.8, 0.039, 0.1, 0.05, 4.9], "900 to 1000": [2.5, 0.06, 0.2, 0.05, 6.6], "1000 to 1100": [1.3, 0.052, 0.1, 0.03, 4.8], "1100 to 1200": [0.1, 0.018, 0.0, 0.02, 0.3]}}, "dielectric_response": {"method": "Perturbation theory in r²SCAN+rVV10 by our DFT code, on a shifted 2×2×2 mesh, with the ions' part from the harmonic modes at Γ. One soft mode can dominate that part in a cell, so these are medians over every cell.", "known_error": "These weren't themselves checked against measurements. In 356 oxide cells both constants were a median 2% above those of a method in VASP, whose static constant erred by about 25% against measured oxides. That one was 1.6 to 1.8 times too high for five of nine films with much La or Zr, and only 0.4 to 0.6 of the four highest measured constants, those of Nb₂O₅, SrTa₂O₆, LaLuO₃ and a bismuth borate.", "electronic_dielectric_constant": 3.7, "static_dielectric_constant": 13.4, "mean_born_charges_e": {"Ga": 2.96, "O": -1.96, "Si": 3.3, "Sn": 3.93, "Zn": 2.19}}, "run_times": ["r²SCAN+rVV10 relaxation, perturbation theory with a field and Allen–Feldman sums in our DFT code, 6 runs (99 to 101 atoms): 541 to 722 s each on 16 vCPUs (AMD EPYC)."]}